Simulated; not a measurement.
{"formula": "PdAu2Sb4", "space_group": "C2/m", "property": "plasma frequency and Fermi velocity", "method": {"name": "r²SCAN", "program": "The DFT code and BoltzTraP2 26.3.1", "known_error": "In our tests on 28 metals, its plasma frequencies missed the measured ones by 13% in the median and were mostly too high, most of all in the magnets Fe and FeSn, at 1.7 and 2.6 times the measured."}, "notes": ["BoltzTraP2 interpolated the bands from 7448 irreducible k-points. The sums over the Fermi surface are at 300 K, without spin–orbit coupling. The plasma frequency is Drude's, unscreened. All electrons are taken to have one mean free path λ, which isn't calculated. Correlations that make electrons heavier are left out."], "structure": {"cell": {"a": 12.923, "b": 4.269, "c": 7.257, "beta": 124.18}, "sites": [["Pd", "2a", 0, 0, 0], ["Au", "4i", 0.2738, 0, 0.2848], ["Sb", "4i", 0.0996, 0, 0.4528], ["Sb", "4i", 0.3682, 0, 0.0121]], "relaxed_in": "r²SCAN", "starting_structure": "a calculated one from the Alexandria database"}, "values": {"plasma_frequency_eV": 5.22, "rms_fermi_velocity_1e5_m_per_s": 7.2, "resistivity_times_mean_free_path_1e-16_ohm_m2": 14.1, "lowest_plasma_frequency_eV": 4.19, "highest_plasma_frequency_eV": 5.77, "resistivity_times_mean_free_path_along_best_axis_1e-16_ohm_m2": 12.1, "resistivity_times_mean_free_path_along_worst_axis_1e-16_ohm_m2": 20.0}, "ground_state": {"method": "r²SCAN", "program": "dft", "energy_above_hull_meV_per_atom": 34, "magnetic_order": "none"}, "notes_on_the_results": {"notes": ["The plasma frequency is 5.77 eV along b, 5.57 at 8° from [10−1] and 4.19 at 28° from the normal to the ab plane, with a root mean square of 5.22. On their own k-mesh, these sums have 0.48 states per eV and atom at the Fermi level.", "The resistivity times λ is 12.1 × 10⁻¹⁶ Ω m² at 8° from [10−1], 12.6 along b and 20.0 at 27° from the normal to the ab plane, with a harmonic mean of 14.1."]}, "run_times": {"this_property": ["r²SCAN single point with band energies, 14 runs (7 atoms, 288 k-points): from 13 s (bands at 144 k-points) to 48 s (bands at 1,489 k-points) on 16 vCPUs (AMD EPYC), summing to 5.7 min.", "BoltzTraP2, band interpolation and Boltzmann transport, 4 runs (7 atoms, 7 bands): from 12 s (144 irreducible k-points) to 41 s (2,528 irreducible k-points) on 4 vCPUs (AMD EPYC), summing to 80 s.", "BoltzTraP2, band interpolation and Boltzmann transport (7 atoms, 7 bands, 7,448 irreducible k-points): 2.3 min on 32 vCPUs (Intel Xeon).", "Together these used 2.9 vCPU-hours."]}}